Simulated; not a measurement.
{"formula": "CrPt3", "space_group": "Pm-3m", "property": "relaxed structure and ground state", "method": {"name": "BEEF-vdW", "program": "VASP 6.6.1", "in_general": "The crystal is relaxed with density functional theory in VASP, a plane-wave PAW code, using BEEF-vdW, a nonlocal van der Waals functional that was trained on molecules, solids and surfaces, with spin. DFT starts from a learned potential's guess (PET-MAD or PET-OMat) where that lies near the starting structure, and from the starting structure too where the guess goes far. A few collinear magnetic orders are tried wherever a moment survives, and the relaxation keeps the starting symmetry unless such an order lowers it. All this is at 0 K, for perfectly ordered crystals, without zero-point energy, spin–orbit coupling or a Hubbard U. VASP gives the energies, forces and stresses, and our own optimiser moves the atoms and the cell, with the stress corrected for the finite cutoff."}, "caution": "Some of these results are doubtful; see the notes after them.", "values": {"volume_Å3_per_atom": 15.46, "density_g_per_cm3": 17.11, "formation_energy_eV_per_atom": -0.248, "band_gap_eV": 0.0, "magnetic_order": "antiferromagnetic", "net_spin_moment_μB_per_formula_unit": 0.0, "largest_atomic_spin_moment_μB": 3.1}, "structure": {"cell": {"a": 3.954}, "sites": [["Cr", "1a", 0, 0, 0], ["Pt", "3c", 0, 0.5, 0.5]], "relaxed_in": "BEEF-vdW", "starting_structure": "a measured one from the Crystallography Open Database", "before_relaxation": {"space_group": "Pm-3m", "cell": {"a": 3.873}, "sites": [["Cr", "1a", 0, 0, 0], ["Pt", "3c", 0, 0.5, 0.5]]}}, "measured": ["Measured at an unlisted temperature: a = 3.873 Å (Bronger and Klemm, Zeitschrift für anorganische und allgemeine Chemie 319, 58, 1962; COD 1524103). The relaxed volume is 6.4% larger."], "notes_on_the_results": {"notes": ["Relaxed CrPt₃: space group Pm-3m, 4 atoms in the primitive cell, 15.46 Å³ per atom, 17.11 g/cm³", "Neighbours: Cr has 12 Pt at 2.80 Å [cuboctahedron]. Pt has 4 Cr at 2.80 Å and 8 Pt at 2.80 Å [cuboctahedron]. The shortest Cr–Cr distance is 3.95 Å.", "Formation energy: −0.248 eV per atom, from antiferromagnetic bcc Cr (space group Im-3m) and fcc Pt (space group Fm-3m, ferromagnetic in BEEF-vdW, unlike the real metal).", "Magnetism: antiferromagnetic, with no net moment. Spins are opposed in all of the Cr–Cr pairs at 3.95 Å and in none at 5.59 Å. The spins form alternating (111) layers, 2.3 Å apart. The moments within atomic spheres, whose radii are about 0.4 of each atom's shortest bond and so grow with it, are Cr ±3.10 μB.", "This is the lowest state found from six collinear starts. On the structure relaxed from parallel spins, rougher runs with fewer k-points give the states these energies in meV per Cr, by the share of Cr–Cr pairs that are opposed: parallel, 0; 1/6 at 3.94 Å, +8.0; this order (all at 3.94 Å), +40; 1/3 at 3.94 Å, +115. With each relaxed and with the full k-points, this state lies 12.6 meV per Cr below parallel spins. The list leaves out further states, from +136 up.", "By our own fit to the orders' energies, the couplings compete. So a non-collinear order, which this search leaves out, is likely to be lower.", "Band gap (BEEF-vdW): none, so it is a metal. The density of states at the Fermi level, averaged over about 0.1 eV, is 1.41 per eV per atom."]}, "run_times": {"this_calculation": ["VASP, BEEF-vdW single point, 9 runs: from 14 s (4 atoms, 500 k-points, light settings) to 2.0 min (8 atoms, 250 k-points, spin-polarised, light settings) on 16 vCPUs, summing to 9.1 min.", "VASP, BEEF-vdW single point, 2 runs (16 atoms, spin-polarised): 4.3 min (128 k-points, light settings) and 8.1 min (512 k-points) on 32 vCPUs.", "The learned potential PET-OMat, finite-difference Hessian to precondition DFT's relaxation, 4 runs: from 7 s to 9 s (both of those: 4 atoms) on 4 vCPUs (Intel Xeon), summing to 30 s.", "VASP, BEEF-vdW relaxation, 3 runs (spin-polarised, 3 steps): from 2.0 min (4 atoms, 500 k-points) to 3.6 min (4 atoms, 2,048 k-points) on 16 vCPUs, summing to 9.1 min.", "VASP, BEEF-vdW relaxation (16 atoms, 98 k-points, spin-polarised, 4 steps): 11 min on 32 vCPUs (AMD EPYC).", "VASP, BEEF-vdW single point with band energies (8 atoms, 7×7×7 k-mesh, bands at 45 k-points, spin-polarised): 3.2 min on 16 vCPUs (AMD EPYC).", "Together these used 18 vCPU-hours."]}}